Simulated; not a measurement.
{"step": "Ru(PhEt)(chd)* → Ru(cyclo[C(CH2CH2)CHCHCHCHCH])(chd)* + H*", "covered_by": "PhEt*, 2 in the cell, or 1.2 a nm²", "abbreviations": {"PhEt": "ethylbenzene, C8H10", "chd": "1,3-cyclohexadiene, C6H8"}, "face": "Ru(10-15)", "about": "Part of a network of reactions for the thermal atomic layer deposition of Ru on itself. The slab was cut from the crystal at rev-vdW-DF2's lattice (a = 2.711, c = 4.276 Å), and is 7.2 Å thick, with its lowest 50% of atoms held. It has narrow (0001) terraces, between steps of both close-packed sorts. In rev-vdW-DF2's tests of this slab with Cl, CO and an adatom, a finer k-mesh than the energies' moved an energy of adsorption by up to 0.01 eV (0.6%), a wider cell (where the site was the same) by 0.01 eV (0.6%), and more held layers by 0.13 eV (7.0%), where the percentages are of those energies' mean size.", "method": "Plane-wave PAW DFT in our DFT code. rev-vdW-DF2 made the structures and vibrations, from starts that learned potentials proposed, and r²SCAN+rVV10, optB88-vdW and RPBE are single points on those structures. optB88-vdW is close kin to rev-vdW-DF2, so their agreement shows little. RPBE has no dispersion, so it binds large fragments too weakly, to the slab and to each other. A star marks what is adsorbed. Energies are electronic, with no zero-point energy unless they say so. PET-MAD ran with D3 dispersion. The slab is Ru100, with its lowest 50 atoms held, in a cell of 1.69 nm² by 25 Å, with a dipole correction. Its k-mesh is 2×2 shifted for structures and 2×2 shifted for energies, which are extrapolated from a Gaussian smearing of 0.2 eV. Each energy had a search for lower electronic states. rev-vdW-DF2's also tested for a magnet, and the other methods have spin only where it found one. In a bond or a structure the slab's atoms are marked (s) and the layer's (l), and z is from the slab's highest atom under the layer alone. Atoms count as bonded within 1.22 times the sum of their covalent radii plus 0.1 Å, and hollows of different stacking aren't told apart. Wavenumbers are with the slab held still, so by the reduced mass the stretch of a bond to one of its atoms is too low, by up to about half where that atom is much the lighter. The layer is held still too, so the stretch of a heavy atom's bond to one of its light atoms can be several times too low. The layer's copies are spectators, and whatever the equation names is added to them. Every structure has that same count, which stay whole on the slab but are arranged anew, and its energy is taken against the layer alone, as its own search arranged it, which needn't be the lowest way. What is added can squeeze the spectators into the rest of a small cell, which can cost more than on a wide face at this coverage. Only a metal atom that is added, bare or in a complex, may bond to spectators, and not if one of its ligands is their like. Any other bond to one counts as another species, and so as another step. Whether such a layer would form, or last at a process's temperature, isn't tested here. Each reactant and product is at its lowest found, in a cell of its own with the whole layer. But Ru(PhEt)(chd)* was sought by landing the free molecule, so a lower form may lie behind a barrier. A path may pass through such a form, and the values still count from the given one.", "the_layer_alone_in_rev-vdW-DF2": {"copies_by_their_bonds": {"C to 1 Ru (×5)": 2}}, "search": "The learned potential PET-MAD began 18 scans and 40 guesses with the bonds half made, tried tops in 112 further arrangements of the spectators, and refined the lowest. A further search put DFT's top on the clean face among the spectators. DFT tried only the lowest few paths, and a lower one may exist. Moves between sites, of the spectators too, are taken to be faster than the step.", "known_errors": ["Against 15 barriers of small molecules on Ru, Rh, Ir and NiAl, derived from measurements (three are those of functionals that match molecular beams, one of them RPBE), the mean absolute error was 0.41 eV (46% of the mean size) in rev-vdW-DF2, 0.50 (55%) in r²SCAN+rVV10, 0.35 (39%) in optB88-vdW and 0.16 (18%) in RPBE. On average rev-vdW-DF2 put the 7 from the gas 0.56 eV (77%) too low, the 5 splittings on the surface 0.29 eV (31%) too low and the 3 recombinations 0.28 eV (22%) too high. In rev-vdW-DF2, 29 differences between them of over 0.2 eV (0.87 on average) were 58% off, and 86% had the right sign. So rev-vdW-DF2 missed our pass mark (0.2 eV and 25%, with differences under 50% off and 85% right in sign). RPBE met it. Trends between faces are barely tested. No measured case had a halogen, a precursor or a large ligand, or was on Mo or a silicide.", "In all 26 whole reactions that were checked against tabulated enthalpies (of metal halides, carbonyls and RuO₄), all four methods put the way from the gaseous precursor to the film too far uphill, by a mean 1.6 to 1.9 eV a molecule (47% to 57% of the mean size). Their spread doesn't show this error, and how it's shared among the steps is unknown.", "That check is of clean faces. Among spectators only two values were checked, water's binding among O on Ru and CO's barrier to burning among O on Rh (with 0.44 of a layer, against the measured 0.5), and the mean absolute error was 0.18 eV (20% of the mean size) in rev-vdW-DF2, 0.33 (37%) in r²SCAN+rVV10, 0.18 (21%) in optB88-vdW and 0.27 (30%) in RPBE. These are too few for a pass.", "A lower arrangement may exist. A fragment that is no step's reactant has seldom had such a start.", "Of 161 random states and tops on covered faces, a search twice as long from another seed found one lower by over 0.1 eV for 29 (18%), by 1.12 eV at most, and only a higher one for 25. It found one for 1 of the 2 that had none.", "In 14 random cases with no spin in the narrower cells, VASP's r²SCAN+rVV10 gave the saddles' heights over their two ends within 0.008 eV of this program's on average (1.0% of their mean size), and 0.04 eV at worst."], "outcome": "The top is a saddle that was converged on DFT's forces, with a negative curvature along its mode. DFT relaxations from its two sides gave the structures before and after it. Those could stop at 0.05 eV/Å, so either may be a shelf and no true minimum.", "top_above_the_reactants_eV": {"covered": {"rev-vdW-DF2": 0.98, "r²SCAN+rVV10": 0.97, "optB88-vdW": 1.14, "RPBE": 1.21, "range": "0.24 eV, 22% of their mean size (0.17 eV without RPBE)"}, "clean": {"rev-vdW-DF2": 0.51, "r²SCAN+rVV10": 0.5, "optB88-vdW": 0.6, "RPBE": 0.62}}, "top_above_the_free_molecule_eV": {"covered": {"rev-vdW-DF2": -4.34, "r²SCAN+rVV10": -4.89, "optB88-vdW": -4.07, "RPBE": -0.36, "range": "4.53 eV, 133% of their mean size (0.82 eV without RPBE)", "signs": "agree"}, "clean": {"rev-vdW-DF2": -5.03, "r²SCAN+rVV10": -5.71, "optB88-vdW": -4.78, "RPBE": -1.8}}, "rise_of_the_top_from_the_clean_face_eV": {"rev-vdW-DF2": 0.69, "r²SCAN+rVV10": 0.83, "optB88-vdW": 0.71, "RPBE": 1.44, "range": "0.75 eV, 82% of their mean size (0.14 eV without RPBE)", "signs": "agree"}, "entrance": "PET-MAD pressed the molecule through the layer onto the slab and lifted it off in several ways, and DFT relaxed only the highest point of the lowest one or two, with the height of its centre held and springs that keep its bonds from stretching far, which can raise it. A point whose layer then moved by over 0.8 Å is passed over, so the easiest way in may be lower. It lay 4.9 Å from the slab, and at -0.33 eV against the free molecule in rev-vdW-DF2. So no clear barrier over the gas was seen, but the potential may hide one further in. The layer moved by up to 0.5 Å in that relaxation, so a point further in may lie higher.", "rates": {"about": "By transition-state theory, at kT/h over the highest in free energy of the top and the two sides, with no tunnelling, diffusion or count of equivalent paths. Where two fragments meet, a constant is per site, and is to be multiplied by both coverages. The adsorbate's atoms vibrate harmonically on a rigid slab, with imaginary modes and those under 50 cm⁻¹ raised to that, which understates the entropy of what is loosely bound. They leave out the layer's own vibrations and the entropy of its arrangements. The products apart have no energy here, so no rise to them is counted.", "°C": [200, 300, 400], "forward": {"rev-vdW-DF2_zero_point_change_to_the_top_eV": -0.15, "rev-vdW-DF2_prefactor_over_the_top_at_300_°C_per_s": "1.4e+12", "log10_rate_constant_per_s": {"rev-vdW-DF2": [3.3, 4.8, 6.0], "r²SCAN+rVV10": [3.4, 5.0, 6.1], "optB88-vdW": [1.5, 3.4, 4.7], "RPBE": [0.8, 2.8, 4.3], "range": [2.6, 2.2, 1.8], "range_without_RPBE": [1.9, 1.6, 1.4]}}, "from_the_gas": {"about": "Of an ideal gas that is trapped at every collision, and then either leaves or takes this step, on 15 sites a nm². It assumes a free way to where the path begins, which may be a ready hole in the layer, so the real chance may be orders of magnitude lower.", "collisions_per_site_and_s_at_10_Pa": [4800.0, 4300.0, 4000.0], "log10_chance_per_collision_if_the_way_in_is_free": {"rev-vdW-DF2": [0.0, 0.0, 0.0], "r²SCAN+rVV10": [0.0, 0.0, 0.0], "optB88-vdW": [0.0, 0.0, 0.0], "RPBE": [-1.2, -2.2, -2.9], "range": [1.2, 2.2, 2.9], "range_without_RPBE": [0.0, 0.0, 0.0]}}}, "in_rev-vdW-DF2": {"apart": {"Ru(PhEt)(chd)*": "Ru to 5 Ru; C to 1 Ru (×9)"}, "along_the_path": {"before": {"eV_against_the_top_on_the_structures_mesh": -0.8, "parting_C2–H5_Å": 1.1, "bonded": "Ru to 5 Ru; C to 1 Ru (×8); C to 2 Ru"}, "top": {"eV_against_the_top_on_the_structures_mesh": 0.0, "parting_C2–H5_Å": 1.53, "bonded": "Ru to 5 Ru; C to 1 Ru (×9); H to 1 Ru; C to 2 Ru"}, "after": {"eV_against_the_top_on_the_structures_mesh": -0.5, "parting_C2–H5_Å": 2.5, "bonded": "Ru to 5 Ru; C to 1 Ru (×9); H to 3 Ru; C to 2 Ru"}}, "at_the_top": {"bonds_to_the_slab_Å": {"Ru1–Ru(s)": [2.54, 2.55, 2.61, 2.62, 2.67], "C2–Ru(s)": [2.27], "H5–Ru(s)": [1.69], "C9–Ru(s)": [2.18], "C10–Ru(s)": [2.27], "C12–Ru(s)": [2.19], "C14–Ru(s)": [2.27], "C16–Ru(s)": [2.15], "C18–Ru(s)": [2.3], "C20–Ru(s)": [2.13], "C22–Ru(s)": [2.45], "C32–Ru(s)": [2.27, 2.4]}, "own_bonds_Å": {"C2–C6": 1.53, "C6–C9": 1.51, "C9–C10": 1.43, "C10–C12": 1.46, "C12–C14": 1.42, "Ru1–C16": 2.46, "C14–C16": 1.47, "Ru1–H17": 1.92, "C16–H17": 1.14, "C9–C18": 1.43, "C16–C18": 1.48, "C20–C22": 1.44, "Ru1–C24": 2.15, "C22–C24": 1.45, "C24–C26": 1.53, "C26–C29": 1.53, "C20–C32": 1.45, "C29–C32": 1.53}, "bader_charge_e": -1.03, "bader_charges_e": {"Ru1": 0.19, "C2": -0.17, "C6": 0.07, "C9": -0.08, "C10": -0.11, "C12": -0.12, "C14": -0.1, "C16": -0.17, "C18": -0.13, "C20": -0.12, "C22": -0.14, "C24": -0.15, "C26": 0.05, "C29": 0.05, "C32": -0.2}, "work_function_eV": {"the_layer_alone": 3.91, "with_it": 3.46}, "wavenumbers_cm-1": "951i 86 89 100 112 127 139 146 162 185 188 210 256 266 275 296 306 325 329 339 389 415 442 479 513 520 522 549 572 595 624 687 710 715 750 773 778 791 818 820 833 855 857 864 886 889 916 931 944 981 991 1017 1030 1036 1050 1066 1092 1095 1122 1148 1158 1177 1180 1184 1244 1250 1259 1265 1296 1299 1314 1343 1358 1364 1375 1392 1414 1417 1427 1433 1438 1789 2462 2793 2857 2872 2903 2904 2924 2935 2941 2954 2958 2968 2980 3008 3057 3101 3118", "to_the_nearest_spectators_Å": ["H30–H(l) 1.79", "H33–H(l) 1.85"], "structure_Å": "Ru1 0.00 0.00 0.61; C2 -3.08 -6.06 2.03; H3 -3.09 -6.97 2.65; H4 -4.11 -5.92 1.66; H5 -2.19 -6.96 1.16; C6 -2.58 -4.87 2.85; H7 -3.05 -4.88 3.85; H8 -1.49 -4.97 3.03; C9 -2.83 -3.52 2.21; C10 -4.14 -2.94 2.14; H11 -4.98 -3.56 2.46; C12 -4.32 -1.50 2.16; H13 -5.19 -1.09 2.69; C14 -3.21 -0.66 1.86; H15 -3.17 0.37 2.21; C16 -1.91 -1.26 1.50; H17 -1.06 -0.72 2.03; C18 -1.78 -2.72 1.69; H19 -0.75 -3.11 1.75; C20 1.91 2.66 1.90; H21 2.83 3.25 1.95; C22 1.94 1.23 2.04; H23 2.93 0.76 2.10; C24 0.78 0.52 2.54; H25 1.03 -0.43 3.05; C26 -0.17 1.42 3.34; H27 0.35 1.75 4.26; H28 -1.07 0.87 3.67; C29 -0.58 2.65 2.52; H30 -1.31 2.34 1.76; H31 -1.09 3.39 3.17; C32 0.61 3.30 1.82; H33 0.68 4.41 1.94; Ru(s) -0.74 1.20 -1.50; Ru(s) 0.61 -1.29 -1.50; Ru(s) -2.02 -1.09 -0.64; Ru(s) 1.26 2.25 -0.08; Ru(s) 2.51 -0.13 -0.14; Ru(s) -2.06 -5.73 0.02; Ru(s) -3.29 -3.37 0.08; Ru(s) -4.57 -0.91 0.07; Ru(s) 0.04 4.60 -0.12; H(l) -3.06 2.69 1.55; H(l) 0.17 5.94 2.85"}}, "doubts": ["Some of these results are doubtful; see the notes after them."], "notes_on_the_results": {"doubts": ["Ru(PhEt)(chd)* has a ring that lies on the surface, and holds its Ru by only one carbon, so it's well on the way to splitting.", "Ru(PhEt)(chd)* on the clean face is 0.23 eV higher in rev-vdW-DF2 in the lowest pose found with no bond past the usual limit.", "Ru(PhEt)(chd)* on the clean face has a ring that lies on the slab, and holds its Ru by only one carbon, so it's well on the way to splitting.", "In rev-vdW-DF2 1 of 3 starts of Ru(PhEt)(chd)* on the clean face didn't stay as they were. The lowest of those became Ru(PhEt)* + chd*, 0.43 eV above the given state, which may be short-lived."]}, "run_times": ["a search for a fragment's layers with the learned potential PET-MAD (190 atoms): 4,506 s on 16 vCPUs (AMD EPYC).", "anneals by molecular dynamics, and relaxations with a learned potential, and not DFT (136 atoms): 120 s on one shared H100.", "relaxations with a learned potential, and not DFT (136 atoms): 1 s on one shared H100.", "rev-vdW-DF2 relaxation of a slab in our DFT code, 4 runs (136 atoms): 433 to 1,230 s each on 16 vCPUs (AMD EPYC).", "rev-vdW-DF2 single point on a slab in our DFT code, with a search for lower electronic states, 4 runs (136 to 169 atoms): 95 to 921 s each on 16 vCPUs (AMD EPYC, Intel Xeon).", "a search for a fragment's poses with the learned potential PET-MAD (133 atoms): 1,886 s on 16 vCPUs (AMD EPYC).", "a search for a step's saddles with the learned potential PET-MAD, 3 runs (133 to 169 atoms): 989 to 4,014 s each on 16 vCPUs (AMD EPYC, Intel Xeon).", "a search for a fragment's poses among spectators with the learned potential PET-MAD (169 atoms): 3,381 s on 16 vCPUs (Intel Xeon).", "rev-vdW-DF2 search for a saddle and its ends in our DFT code, with the learned potential PET-MAD choosing the steps (169 atoms): 2,241 s on 16 vCPUs (AMD EPYC).", "r²SCAN+rVV10 single point on a slab in our DFT code, with a search for lower electronic states, 2 runs (136 to 169 atoms): 467 to 688 s each on 16 vCPUs (Intel Xeon).", "optB88-vdW single point on a slab in our DFT code, with a search for lower electronic states, 2 runs (136 to 169 atoms): 86 to 125 s each on 16 vCPUs (AMD EPYC, Intel Xeon).", "RPBE single point on a slab in our DFT code, with a search for lower electronic states, 2 runs (136 to 169 atoms): 168 to 209 s each on 16 vCPUs (Intel Xeon).", "rev-vdW-DF2 force constants of an adsorbate by finite differences in our DFT code, 6 runs (169 atoms): 1,153 to 2,003 s each on 16 vCPUs (AMD EPYC, Intel Xeon)."]}